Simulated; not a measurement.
{"formula": "CaPtO3", "space_group": "Cmcm", "property": "Seebeck coefficient against doping and temperature", "of": {"carriers": "holes"}, "method": {"name": "Boltzmann equation at a constant relaxation time, on r²SCAN's bands with spin–orbit coupling", "program": "The DFT code and BoltzTraP2 26.3.1"}, "notes": ["BoltzTraP2 interpolated the bands from 309 k-points that symmetry leaves distinct, and misses further points near the edges by about 1 meV.", "Each mass is that of one parabolic band with as many holes and the same conductivity or Seebeck coefficient.", "While one sign of carrier conducts, the coefficient depends on how the relaxation time changes with energy, and not on its length. The second set of values has scattering in proportion to the density of states, which in doped crystals missed measurements by more, nearly always falling short, and sometimes had the wrong sign.", "Doping only moves the Fermi level in the static crystal's bands, which is crude at 10²¹ per cm³. Phonon drag and polarons are left out, and whether the crystal can be so doped or so heated isn't calculated.", "The remaining notes are on the crystal's structure and ground state.", "The measured crystal that matches it was made under high pressure, and may be only metastable at normal pressure.", "In our tests on compounds of Rh, Ir, Pd, Pt or Au with oxygen or a halogen, the gap in r²SCAN was typically 30 to 50% narrower than HSE06's, which may itself be too wide."], "caution": "Some of these results are doubtful; see the notes after them.", "structure": {"cell": {"a": 3.142, "b": 9.892, "c": 7.35}, "sites": [["Ca", "4c", 0, 0.2496, 0.25], ["Pt", "4a", 0, 0, 0], ["O", "4c", 0, 0.9168, 0.25], ["O", "8f", 0, 0.372, 0.5473]], "relaxed_in": "r²SCAN", "starting_structure": "a measured one from the Crystallography Open Database"}, "values": {"net_doping_per_cm3": [1e+18, 1e+19, 1e+20, 1e+21], "seebeck_coefficient_microvolt_per_K": {"300 K": [772, 574, 376, 182], "600 K": [826, 628, 429, 230], "900 K": [845, 652, 453, 254]}, "seebeck_coefficient_with_scattering_by_density_of_states_microvolt_per_K": {"300 K": [739, 541, 345, 169], "600 K": [823, 624, 426, 231], "900 K": [840, 651, 452, 253]}, "seebeck_coefficient_by_axis_microvolt_per_K": {"a": {"300 K": [736, 538, 340, 143], "600 K": [800, 601, 403, 208], "900 K": [844, 671, 473, 282]}, "b": {"300 K": [741, 542, 346, 162], "600 K": [800, 602, 403, 205], "900 K": [752, 630, 432, 233]}, "c": {"300 K": [780, 581, 384, 189], "600 K": [831, 632, 434, 234], "900 K": [848, 650, 451, 251]}}, "conductivity_over_relaxation_time_1e18_per_ohm_m_s": {"300 K": [0.0094, 0.094, 0.94, 9.0], "600 K": [0.0082, 0.082, 0.82, 8.0], "900 K": [0.0073, 0.073, 0.72, 7.1]}, "conductivity_over_relaxation_time_by_axis_1e18_per_ohm_m_s": {"a": {"300 K": [0.0042, 0.042, 0.41, 3.5], "600 K": [0.0027, 0.027, 0.27, 2.5], "900 K": [0.0024, 0.023, 0.23, 2.2]}, "b": {"300 K": [0.00097, 0.0096, 0.094, 0.81], "600 K": [0.00068, 0.0068, 0.067, 0.62], "900 K": [0.00055, 0.0053, 0.053, 0.5]}, "c": {"300 K": [0.023, 0.23, 2.3, 23], "600 K": [0.021, 0.21, 2.1, 21], "900 K": [0.019, 0.19, 1.9, 18]}}, "undoped_seebeck_coefficient_microvolt_per_K": {"900 K": -385}, "undoped_seebeck_coefficient_with_scattering_by_density_of_states_microvolt_per_K": {"900 K": -624}, "undoped_seebeck_coefficient_by_axis_microvolt_per_K": {"a": {"900 K": -908}, "b": {"900 K": -1034}, "c": {"900 K": 893}}, "undoped_conductivity_over_relaxation_time_1e18_per_ohm_m_s": {"900 K": 0.00075}, "undoped_conductivity_over_relaxation_time_by_axis_1e18_per_ohm_m_s": {"a": {"900 K": 0.00093}, "b": {"900 K": 0.00063}, "c": {"900 K": 0.0007}}, "undoped_carriers_of_each_sign_per_cm3": {"900 K": 3.3e+16}, "fermi_level_below_the_valence_band_top_eV": {"300 K": [-0.17, -0.11, -0.05, 0.02], "600 K": [-0.39, -0.27, -0.15, -0.02], "900 K": [-0.62, -0.45, -0.27, -0.08]}, "conductivity_mass_in_electron_masses": {"300 K": [3.0, 3.0, 3.0, 3.1], "600 K": [3.4, 3.4, 3.4, 3.5], "900 K": [3.9, 3.9, 3.9, 4.0]}, "seebeck_mass_in_electron_masses": {"300 K": [8.6, 8.6, 8.6, 8.2], "600 K": [6.6, 6.6, 6.5, 6.2], "900 K": [5.3, 5.3, 5.3, 5.0]}, "highest_power_factor_over_relaxation_time_1e10_W_per_m_K2_s": {"300 K": 30, "600 K": 42, "900 K": 45}, "doping_at_that_power_factor_per_cm3": {"300 K": 1e+21, "600 K": 1e+21, "900 K": 1e+21}, "seebeck_coefficient_at_that_power_factor_microvolt_per_K": {"300 K": 182, "600 K": 230, "900 K": 254}, "gap_of_these_bands_eV": 1.71}, "ground_state": {"method": "r²SCAN", "program": "dft", "energy_above_hull_meV_per_atom": 0, "magnetic_order": "none"}, "notes_on_the_results": {"notes": ["The bands have a gap of 1.71 eV, against a gap of 1.67 eV without spin–orbit coupling.", "Within 0.3 eV of their top, the valence bands have maxima at a point near k = (0.55, 0, 0) (2 valleys), at Γ (one valley, 0.01 eV lower) and at the zone-boundary point k = (0.5, 0.5, 0) (one valley, 0.26 eV lower). Here k is in the reciprocal axes of the conventional cell. Valleys with a barrier of under 15 meV between them count as one.", "The undoped values hang on the gap, and the coefficient above all on the assumption that electrons and holes have the same relaxation time. At 900 K they hold only for a perfect crystal, since a real one's defects can outnumber so few carriers. At 900 K the coefficient can be tens of μV/K off, since the sums count no state over 18 kT from the Fermi level. At 300 and 600 K the gap is too wide for the sums to give them.", "The values without an axis are for grains of all orientations side by side. It can conduct under 5% as well along b as it does at best, so the coefficient there is of little use.", "The highest power factor is sought among the dopings of 10¹⁷ to 10²¹ per cm³ that give the coefficient the carriers' own sign, and leave the Fermi level within 0.5 eV of the gap. At 300, 600 and 900 K it is still rising at one of those limits."], "on_the_method": {"known_error": "In our only tests with gaps over 1 eV in r²SCAN, on three oxides and TiCoSb, whose gaps reach 2.2 eV, it fell short of all 14 measured coefficients, typically by a third."}}, "run_times": {"this_property": ["r²SCAN+SOC single point with band energies, 2 runs (10 atoms, 96 k-points): 14 s (bands at 81 k-points) and 30 s (bands at 268 k-points) on 16 vCPUs (AMD EPYC).", "BoltzTraP2, band interpolation and Boltzmann transport (10 atoms, 7 bands, 309 irreducible k-points): 4 s on 4 vCPUs (Intel Xeon).", "BoltzTraP2, band interpolation and search for valleys (10 atoms, 7 bands, 309 irreducible k-points): 2 s on 4 vCPUs (Intel Xeon).", "Together these used 12 vCPU-minutes."]}}